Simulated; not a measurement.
{"formula": "Fe4Al13", "space_group": "C2/m", "property": "sound speeds, the Debye temperature, and rough estimates of the thermal conductivity", "method": {"name": "Christoffel's equation for sound, starting from the crystal as relaxed in RPBE", "program": "dft", "run_in": "RPBE", "by_quantity": ["Debye temperature, longitudinal speed of sound, transverse speed of sound: RPBE, from the elastic constants"], "in_general": "The elastic constants, from strained cells in the ground state's own method, give the speeds and the Debye temperature. Cahill's model gives the conductivity of a glass, and Slack's formula a rough one for the crystal, with no scattering calculated and the anharmonicity guessed from Poisson's ratio. In our test on 51 measured crystals, with r²SCAN's elastic constants, Slack's was typically off by a factor of 2.6, either way. The ground state's own program gives the stresses. Our own scripts fit the elastic constants to them, and apply the published formulas."}, "caution": "Some of these results are doubtful; see the notes after them.", "values": {"longitudinal_sound_speed_of_a_polycrystal_in_km/s": 7.5, "shear_sound_speed_of_a_polycrystal_in_km/s": 4.38, "Debye_mean_of_the_sound_speeds_in_km/s": 4.84, "highest_sound_speed_in_any_direction_in_km/s": 7.93, "lowest_sound_speed_in_any_direction_in_km/s": 3.99, "acoustic_impedance_of_a_polycrystal_in_MRayl": 28.6, "Debye_temperature_from_the_elastic_constants_in_K": 589, "least_lattice_thermal_conductivity_at_300_K_by_Cahill's_model_in_W/(m_K)": 1.21, "lattice_thermal_conductivity_at_300_K_by_Slack's_formula_in_W/(m_K)": null}, "structure": {"cell": {"a": 15.536, "b": 8.087, "c": 12.513, "beta": 107.69}, "sites": [["Fe", "4i", 0.0979, 0, 0.5147], ["Fe", "4i", 0.0984, 0, 0.8763], ["Fe", "4i", 0.4092, 0, 0.512], ["Fe", "4i", 0.4147, 0, 0.1172], ["Fe", "8j", 0.1802, 0.2934, 0.2222], ["Al", "2a", 0, 0, 0], ["Al", "4h", 0, 0.2497, 0.5], ["Al", "4i", 0.021, 0, 0.6701], ["Al", "4i", 0.1766, 0, 0.2188], ["Al", "4i", 0.195, 0, 0.7274], ["Al", "4i", 0.2591, 0, 0.5386], ["Al", "4i", 0.2628, 0, 0.9648], ["Al", "4i", 0.4129, 0, 0.7117], ["Al", "4i", 0.4263, 0, 0.9198], ["Al", "4i", 0.4347, 0, 0.3268], ["Al", "8j", 0.0078, 0.2334, 0.1699], ["Al", "8j", 0.132, 0.212, 0.3903], ["Al", "8j", 0.1369, 0.2188, 0.0219], ["Al", "8j", 0.1783, 0.2805, 0.8346], ["Al", "8j", 0.1855, 0.2824, 0.6107]], "relaxed_in": "RPBE", "starting_structure": "a calculated one from the Materials Project"}, "notes_on_the_results": {"notes": ["Sound, from the elastic constants by the DFT code's RPBE: in a polycrystal 7.50 km/s lengthwise and 4.38 in shear, from a bulk modulus of 117 GPa, a shear modulus of 73.2 GPa and a density of 3.82 g/cm³. Its acoustic impedance is 28.6 MRayl.", "The three waves' speeds in km/s are 7.71, 4.37 and 4.36 along a; 7.51, 4.37 and 3.99 along b; 7.92, 4.37 and 4.02 along c. Over all directions they range from 3.99 to 7.93.", "Debye temperature: 589 K, from a mean speed of 4.84 km/s, which is over the single crystal's directions and weights the slowest waves most.", "Cahill's model gives 1.21 W/(m K) at 300 K for the conductivity that its lattice would have as a glass, which is roughly the least that it could have.", "In RPBE it is a metal, whose electrons carry and scatter heat, so Slack's estimate is left out.", "A strain moves atoms by up to 0.08 Å, so a constant may depend on the strain's size."]}, "run_times": {"this_calculation": ["RPBE relaxation in a fixed cell for the elastic constants, 9 runs (51 atoms, 245 k-points): from 2.6 min (4 steps) to 15 min (5 steps) on 16 vCPUs, summing to 58 min.", "RPBE single point for the elastic constants (51 atoms, 245 k-points): 56 s on 16 vCPUs (AMD EPYC).", "Together these used 16 vCPU-hours."]}}